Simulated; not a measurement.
{"material": "NiSb on InGaP₂(001)", "family": "semiconductors under one contact", "design": {"semiconductor": "InGaP2", "face": "(001)", "contact": "NiSb"}, "name": "NiSb on InGaP₂(001)", "semiconductor": "InGaP2", "semiconductor_face": "(001)", "contact": "NiSb", "contact_structure": "NiAs type", "contact_space_group": "P6_3/mmc", "spin": "none, so any magnetic order is left out", "terminating_element": null, "segregated_element": null, "method": "Periodic cells of alternating semiconductor and contact, each with two interfaces and its own orientation of the contact, which takes the strain. The learned potential PET-MAD chose each cell's endings and arrangement. Our DFT code then relaxed all but the semiconductor's middle in r²SCAN (PAW, 480 eV). A barrier joins r²SCAN's Fermi level to the bulk's HSE06 band edges through the electrostatic potential in that middle, with spin–orbit coupling in the valence edge. It and the interface energy are means of the cell's two interfaces. The interface energy is against the bulk semiconductor and the strained contact, whose strain energy is the learned potential's, at the chemical potentials given, which are in the middle of any range that is left free, and against the pure element for any added atoms. That with no reservoir has each cell at the potentials that favour it least, of those that the two crystals allow with the difference between the two mixed elements held as given. A relaxation has settled once its forces are under 0.12 eV/Å and the next step promises under 0.03 eV, or once they are under 0.35 eV/Å and two steps have gained under 0.03 eV.", "check_against_measurements": {"summary": "The calculated electron barriers were compared with 84 published values, for cleanly laid metals and a few silicides on 16 semiconductors, and their difference between two semiconductors under one contact was 0.42 eV off (root mean square), or 0.38 eV without two partly finished cases. Diamond, SiC, GaN and ZnO were then set aside, as their barriers had been 0.6 to 1.2 eV off in separate checks of changing the contact, and on the other eleven it was 0.30 eV off, against 0.58 eV for predicting none, with barriers that were 0.16 eV too low on average, and nearly 0.4 eV on ZnS, ZnTe and CdTe. The difference between two contacts on one III–V crystal was worse than predicting none, and so was that between two nitrides or other such compounds on Si or Ge. On Ge, counting a later comparison, six of the seven contacts that were calculated under 0.35 eV measure 0.49 to 0.60. The ordered alloys, InAs, GaSb, AlSb, AlP, BP, BAs, BeTe, CdSe, the polar faces of CdS, compound contacts on any of these but Si and Ge, hole barriers, interface energies and the effect of changing the face are unchecked.", "properties": {"electron barrier": {"bar": "missed, with an error in a change of 0.42 eV, against a bar of 0.40 and 1.50 for predicting no change, once two partly finished cases are counted", "least_change_taken_as_resolved": "0.45 eV"}}, "failed": {"a barrier's change between two contacts on one III–V crystal": "an error in a change of 0.22 eV, against a bar of 0.40 and 0.17 for predicting no change", "a barrier's change between two nitrides or other such compounds on Si or Ge": "an error in a change of 0.36 eV, against a bar of 0.40 and 0.26 for predicting no change"}}, "notes": ["with one cell, the barrier is that of the arrangement found, and another search could give a different one", "every interface is clean and at 0 K; the search lets the outer 3 to 4 Å of each crystal mix, which for a reactive metal can take up most or all of the contact, as that may be only 11 Å thick", "the search is short and can miss the lowest arrangement, and the barriers have no image lowering or band bending", "the k-mesh is shifted to leave out the zone's centre, so states at a band's very edge aren't sampled; a negative barrier means that the Fermi level lies in the band, and its size is rough", "VASP supplied the band edges' small steps from the k-mesh to the true extrema, and the spin–orbit shift", "the two mixed elements' chemical potentials differ as the energies of formation of InP and GaP do, or as nearly as the contact allows", "InGaP₂ is an ordered crystal, which stands for the alloy with equal parts"], "caution": "Some of these results are doubtful; see the notes after them.", "electron_barrier_eV": 0.84, "hole_barrier_eV": 0.89, "hse06_band_gap_eV": 1.73, "interface_energy_J_per_m2": 0.87, "interface_energy_with_no_reservoir_J_per_m2": 0.9, "values_are": "means over the cells", "cells_without_a_result": 0, "barrier_standard_error_eV": 0.14, "barrier_standard_error_is": "from the 0.14 eV by which such a contact's cells usually scatter", "chemical_potentials_against_the_elements_eV": {"In": -0.35, "Ga": -0.64, "P": -0.35, "Ni": -0.25, "Sb": -0.25}, "cells": [{"contact_face": "(10-11)", "contact_strains_percent": [1.8, -2.4], "area_angstrom2": 96.1, "formula": "Ga24In24Ni41P48Sb40", "electron_barrier_eV": 0.84, "hole_barrier_eV": 0.89, "interface_energy_J_per_m2": 0.87, "rough_electron_barriers_at_the_semiconductors_upper_and_lower_faces_from_the_field_in_its_middle_eV": [0.92, 0.77], "k_mesh": [4, 2, 1], "largest_force_eV_per_angstrom": 0.053, "relaxation_settled": true, "thickest_mixed_layer_angstrom": 0.0, "contact_atoms": 81, "contact_atoms_over_3.6_angstrom_from_the_semiconductors": 54, "structure_from_the_learned_potential": {"lattice_angstrom": [[8.004, 0.0, 0.0], [0.0, 12.006, 0.0], [0.648, -5.206, 37.654]], "species": ["Sb", "Sb", "Sb", "Sb", "Ni", "Ni", "Ni", "Ni", "Sb", "Sb", "Sb", "Sb", "Ni", "Ni", "Ni", "Ni", "Sb", "Sb", "Sb", "Sb", "Ni", "Ni", "Ni", "Ni", "Sb", "Sb", "Sb", "Sb", "In", "In", "In", "In", "In", "In", "P", "P", "P", "P", "P", "P", "Ga", "Ga", "Ga", "Ga", "Ga", "Ga", "P", "P", "P", "P", "P", "P", "In", "In", "In", "In", "In", "In", "P", "P", "P", "P", "P", "P", "Ga", "Ga", "Ga", "Ga", "Ga", "Ga", "P", "P", "P", "P", "P", "P", "In", "In", "In", "In", "In", "In", "P", "P", "P", "P", "P", "P", "Ga", "Ga", "Ga", "Ga", "Ga", "Ga", "P", "P", "P", "P", "P", "P", "In", "In", "In", "In", "In", "In", "P", "P", "P", "P", "P", "P", "Ga", "Ga", "Ga", "Ga", "Ga", "Ga", "P", "P", "P", "P", "P", "P", "Ni", "Ni", "Ni", "Ni", "Ni", "Sb", "Sb", "Sb", "Ni", "Ni", "Sb", "Ni", "Ni", "Sb", "Sb", "Sb", "Sb", "Ni", "Ni", "Ni", "Ni", "Sb", "Sb", "Sb", "Sb", "Ni", "Ni", "Ni", "Ni", "Sb", "Sb", "Sb", "Sb", "Ni", "Ni", "Ni", "Ni", "Sb", "Sb", "Sb", "Sb", "Ni", "Ni", "Ni", "Ni", "Sb", "Sb", "Sb", "Sb", "Ni", "Ni", "Ni", "Ni"], "cartesian_positions_angstrom": [[7.382, 11.068, -15.358], [3.38, 11.068, -15.358], [5.337, 5.036, -15.305], [1.335, 5.039, -15.316], [3.351, 6.705, -15.137], [7.354, 6.705, -15.137], [5.363, 0.706, -15.143], [1.361, 0.707, -15.141], [7.342, 2.354, -14.893], [3.339, 2.354, -14.893], [5.368, 8.337, -14.836], [1.366, 8.34, -14.842], [5.426, 10.625, -13.738], [1.424, 10.626, -13.737], [3.308, 4.657, -13.642], [7.311, 4.657, -13.641], [3.416, 6.984, -12.589], [7.42, 6.984, -12.589], [5.188, 0.895, -12.503], [1.186, 0.895, -12.502], [7.222, 2.512, -12.344], [3.22, 2.512, -12.344], [5.404, 8.469, -12.124], [1.402, 8.47, -12.126], [3.411, 10.223, -12.119], [7.412, 10.223, -12.119], [5.295, 4.173, -11.964], [1.294, 4.174, -11.965], [1.748, 6.393, -10.023], [5.75, 6.394, -10.024], [6.352, 2.058, -9.954], [2.35, 2.058, -9.954], [5.85, 9.475, -9.735], [1.848, 9.474, -9.736], [3.805, 6.064, -8.41], [7.806, 6.064, -8.41], [4.297, 1.997, -8.37], [0.295, 1.997, -8.37], [3.88, 9.993, -8.26], [7.882, 9.993, -8.26], [0.067, 0.02, -7.015], [0.047, 4.046, -7.085], [-0.113, 7.983, -6.972], [4.068, 12.026, -7.015], [4.05, 4.046, -7.085], [3.889, 7.983, -6.972], [6.062, 0.006, -5.718], [6.045, 4.011, -5.756], [5.905, 7.993, -5.691], [2.06, 12.012, -5.718], [2.043, 4.011, -5.756], [1.903, 7.993, -5.691], [6.003, 10.005, -4.164], [6.003, 2.001, -4.164], [6.003, 6.003, -4.164], [2.001, 10.005, -4.164], [2.001, 2.001, -4.164], [2.001, 6.003, -4.164], [8.004, 10.005, -2.616], [0.0, 2.001, -2.616], [0.0, 6.003, -2.616], [4.002, 10.005, -2.616], [4.002, 2.001, -2.616], [4.002, 6.003, -2.616], [0.0, 0.0, -1.308], [0.0, 4.002, -1.308], [0.0, 8.004, -1.308], [4.002, 12.006, -1.308], [4.002, 4.002, -1.308], [4.002, 8.004, -1.308], [6.003, 0.0, 0.0], [6.003, 4.002, 0.0], [6.003, 8.004, 0.0], [2.001, 12.006, 0.0], [2.001, 4.002, 0.0], [2.001, 8.004, 0.0], [6.003, 10.005, 1.549], [6.003, 2.001, 1.549], [6.003, 6.003, 1.549], [2.001, 10.005, 1.549], [2.001, 2.001, 1.549], [2.001, 6.003, 1.549], [8.004, 10.005, 3.098], [0.0, 2.001, 3.098], [0.0, 6.003, 3.098], [4.002, 10.005, 3.098], [4.002, 2.001, 3.098], [4.002, 6.003, 3.098], [0.0, 0.0, 4.406], [0.0, 4.002, 4.406], [0.0, 8.004, 4.406], [4.002, 12.006, 4.406], [4.002, 4.002, 4.406], [4.002, 8.004, 4.406], [6.004, -0.012, 5.72], [6.004, 4.005, 5.723], [6.004, 7.992, 5.7], [2.002, 11.976, 5.697], [2.001, 4.024, 5.717], [2.002, 7.998, 5.699], [1.999, 1.986, 7.204], [6.001, 9.976, 7.263], [1.999, 9.981, 7.267], [6.0, 1.999, 7.268], [1.998, 6.033, 7.288], [6.001, 6.015, 7.281], [0.032, 1.972, 8.784], [3.966, 1.975, 8.785], [-0.002, 9.941, 8.808], [4.0, 9.943, 8.809], [4.003, 6.047, 8.842], [7.998, 6.045, 8.843], [3.905, 3.995, 10.02], [0.097, 3.992, 10.02], [8.001, 11.963, 10.077], [4.004, 11.966, 10.078], [7.998, 8.006, 10.264], [4.006, 8.007, 10.264], [2.0, 11.677, 11.325], [6.002, 3.807, 11.325], [6.003, 11.966, 11.357], [1.999, 4.515, 11.496], [6.003, 8.274, 11.565], [2.0, 8.131, 11.595], [5.998, 1.954, 12.357], [4.068, 3.975, 12.495], [7.936, 3.974, 12.497], [6.0, 10.159, 12.657], [2.0, 10.015, 12.679], [1.998, 0.408, 13.788], [4.03, 6.242, 13.704], [7.97, 6.243, 13.704], [6.001, 7.894, 13.779], [1.999, 7.821, 13.808], [5.998, 0.214, 14.063], [4.011, 1.976, 14.161], [7.993, 1.976, 14.162], [1.999, 3.573, 14.113], [0.007, 9.585, 14.202], [3.991, 9.585, 14.204], [6.003, 3.61, 14.309], [1.997, 5.827, 15.362], [0.046, 11.875, 15.509], [3.945, 11.876, 15.511], [5.999, 5.885, 15.416], [1.998, 8.126, 16.531], [6.0, 8.15, 16.54], [3.988, 2.166, 16.701], [8.013, 2.166, 16.701], [3.998, 9.766, 16.809], [8.0, 9.765, 16.808], [6.002, 3.817, 16.93], [2.0, 3.819, 16.888], [1.995, 11.417, 17.124], [5.998, 11.411, 17.149], [3.991, 5.459, 17.03], [8.011, 5.459, 17.03], [6.0, 1.714, 18.304], [1.998, 1.732, 18.316], [8.008, 7.718, 18.24], [3.997, 7.718, 18.24], [3.993, 9.99, 19.459], [7.996, 9.99, 19.459], [6.009, 4.008, 19.503], [2.007, 4.014, 19.494], [5.998, 11.643, 19.727], [1.996, 11.641, 19.702], [8.01, 5.654, 19.671], [4.006, 5.654, 19.671], [3.999, 1.284, 19.941], [8.0, 1.284, 19.941], [6.005, 7.304, 19.885], [2.003, 7.304, 19.89], [8.015, 3.586, 21.117], [4.012, 3.586, 21.117], [1.985, 9.576, 21.113], [5.987, 9.572, 21.115]]}, "structure_relaxed_in_r2scan": {"lattice_angstrom": [[8.004, 0.0, 0.0], [0.0, 12.006, 0.0], [0.689, -5.237, 37.672]], "species": ["Sb", "Sb", "Sb", "Sb", "Ni", "Ni", "Ni", "Ni", "Sb", "Sb", "Sb", "Sb", "Ni", "Ni", "Ni", "Ni", "Sb", "Sb", "Sb", "Sb", "Ni", "Ni", "Ni", "Ni", "Sb", "Sb", "Sb", "Sb", "In", "In", "In", "In", "In", "In", "P", "P", "P", "P", "P", "P", "Ga", "Ga", "Ga", "Ga", "Ga", "Ga", "P", "P", "P", "P", "P", "P", "In", "In", "In", "In", "In", "In", "P", "P", "P", "P", "P", "P", "Ga", "Ga", "Ga", "Ga", "Ga", "Ga", "P", "P", "P", "P", "P", "P", "In", "In", "In", "In", "In", "In", "P", "P", "P", "P", "P", "P", "Ga", "Ga", "Ga", "Ga", "Ga", "Ga", "P", "P", "P", "P", "P", "P", "In", "In", "In", "In", "In", "In", "P", "P", "P", "P", "P", "P", "Ga", "Ga", "Ga", "Ga", "Ga", "Ga", "P", "P", "P", "P", "P", "P", "Ni", "Ni", "Ni", "Ni", "Ni", "Sb", "Sb", "Sb", "Ni", "Ni", "Sb", "Ni", "Ni", "Sb", "Sb", "Sb", "Sb", "Ni", "Ni", "Ni", "Ni", "Sb", "Sb", "Sb", "Sb", "Ni", "Ni", "Ni", "Ni", "Sb", "Sb", "Sb", "Sb", "Ni", "Ni", "Ni", "Ni", "Sb", "Sb", "Sb", "Sb", "Ni", "Ni", "Ni", "Ni", "Sb", "Sb", "Sb", "Sb", "Ni", "Ni", "Ni", "Ni"], "cartesian_positions_angstrom": [[7.36, 11.079, -15.378], [3.358, 11.079, -15.378], [5.318, 5.039, -15.343], [1.315, 5.052, -15.355], [3.346, 6.708, -15.18], [7.338, 6.709, -15.18], [5.333, 0.722, -15.16], [1.33, 0.718, -15.168], [7.327, 2.368, -14.915], [3.324, 2.367, -14.915], [5.348, 8.339, -14.875], [1.346, 8.344, -14.881], [5.415, 10.621, -13.769], [1.415, 10.625, -13.762], [3.275, 4.668, -13.699], [7.281, 4.669, -13.694], [3.414, 6.966, -12.588], [7.407, 6.968, -12.586], [5.179, 0.889, -12.521], [1.179, 0.889, -12.518], [7.207, 2.507, -12.369], [3.204, 2.509, -12.368], [5.4, 8.476, -12.148], [1.399, 8.469, -12.154], [3.412, 10.195, -12.126], [7.414, 10.198, -12.124], [5.256, 4.133, -11.992], [1.258, 4.139, -11.997], [1.748, 6.374, -10.069], [5.752, 6.373, -10.068], [6.376, 2.069, -9.959], [2.371, 2.069, -9.96], [5.828, 9.507, -9.757], [1.826, 9.504, -9.759], [3.812, 6.063, -8.425], [7.815, 6.063, -8.422], [4.309, 1.989, -8.363], [0.308, 1.99, -8.361], [3.864, 9.984, -8.251], [7.868, 9.983, -8.252], [0.066, 0.013, -7.016], [0.052, 4.047, -7.091], [-0.1, 7.972, -6.977], [4.068, 12.019, -7.016], [4.054, 4.046, -7.092], [3.902, 7.971, -6.977], [6.06, 0.005, -5.715], [6.048, 4.012, -5.756], [5.913, 7.993, -5.688], [2.058, 12.011, -5.715], [2.047, 4.012, -5.756], [1.912, 7.993, -5.688], [6.003, 10.005, -4.164], [6.003, 2.001, -4.164], [6.003, 6.003, -4.164], [2.001, 10.005, -4.164], [2.001, 2.001, -4.164], [2.001, 6.003, -4.164], [8.004, 10.005, -2.616], [0.0, 2.001, -2.616], [0.0, 6.003, -2.616], [4.002, 10.005, -2.616], [4.002, 2.001, -2.616], [4.002, 6.003, -2.616], [0.0, 0.0, -1.308], [0.0, 4.002, -1.308], [0.0, 8.004, -1.308], [4.002, 12.006, -1.308], [4.002, 4.002, -1.308], [4.002, 8.004, -1.308], [6.003, 0.0, 0.0], [6.003, 4.002, 0.0], [6.003, 8.004, 0.0], [2.001, 12.006, 0.0], [2.001, 4.002, 0.0], [2.001, 8.004, 0.0], [6.003, 10.005, 1.549], [6.003, 2.001, 1.549], [6.003, 6.003, 1.549], [2.001, 10.005, 1.549], [2.001, 2.001, 1.549], [2.001, 6.003, 1.549], [8.004, 10.005, 3.098], [0.0, 2.001, 3.098], [0.0, 6.003, 3.098], [4.002, 10.005, 3.098], [4.002, 2.001, 3.098], [4.002, 6.003, 3.098], [0.0, 0.0, 4.406], [0.0, 4.002, 4.406], [0.0, 8.004, 4.406], [4.002, 12.006, 4.406], [4.002, 4.002, 4.406], [4.002, 8.004, 4.406], [6.002, -0.011, 5.725], [6.002, 4.007, 5.725], [6.002, 7.988, 5.709], [2.0, 11.977, 5.706], [2.0, 4.023, 5.722], [2.0, 7.998, 5.707], [1.997, 1.987, 7.216], [5.999, 9.977, 7.273], [1.996, 9.981, 7.279], [5.999, 2.002, 7.27], [1.996, 6.028, 7.297], [5.998, 6.006, 7.295], [0.023, 1.971, 8.798], [3.97, 1.97, 8.797], [-0.006, 9.948, 8.824], [3.998, 9.947, 8.823], [3.999, 6.032, 8.861], [7.996, 6.032, 8.861], [3.876, 3.974, 10.044], [0.12, 3.975, 10.045], [7.994, 11.967, 10.099], [4.001, 11.965, 10.098], [7.995, 8.007, 10.268], [4.002, 8.007, 10.269], [1.995, 11.725, 11.339], [5.996, 3.899, 11.397], [5.996, 11.964, 11.376], [1.994, 4.616, 11.504], [5.998, 8.263, 11.567], [1.994, 8.142, 11.588], [6.029, 1.96, 12.319], [4.03, 4.032, 12.471], [7.965, 4.023, 12.476], [6.007, 10.15, 12.67], [2.003, 10.026, 12.679], [2.011, 0.445, 13.777], [4.034, 6.271, 13.69], [7.982, 6.27, 13.687], [6.004, 7.907, 13.794], [2.002, 7.854, 13.812], [6.015, 0.225, 14.074], [4.042, 2.006, 14.128], [7.975, 2.004, 14.131], [2.004, 3.589, 14.112], [0.016, 9.601, 14.209], [3.989, 9.604, 14.207], [6.003, 3.638, 14.302], [2.005, 5.844, 15.36], [0.074, 11.886, 15.504], [3.952, 11.888, 15.504], [6.009, 5.897, 15.416], [2.01, 8.129, 16.526], [6.01, 8.15, 16.55], [3.997, 2.177, 16.689], [8.026, 2.178, 16.689], [4.008, 9.774, 16.815], [8.005, 9.774, 16.817], [6.016, 3.83, 16.951], [2.013, 3.825, 16.9], [2.011, 11.429, 17.112], [6.011, 11.414, 17.127], [3.999, 5.462, 17.02], [8.021, 5.46, 17.021], [6.01, 1.705, 18.285], [2.007, 1.732, 18.323], [8.022, 7.711, 18.237], [4.006, 7.712, 18.238], [4.006, 9.981, 19.451], [8.011, 9.983, 19.448], [6.022, 3.989, 19.514], [2.02, 4.005, 19.5], [5.998, 11.638, 19.708], [1.997, 11.626, 19.682], [8.023, 5.639, 19.668], [4.024, 5.639, 19.668], [4.006, 1.279, 19.914], [8.004, 1.279, 19.914], [6.023, 7.286, 19.873], [2.019, 7.292, 19.875], [8.025, 3.57, 21.122], [4.02, 3.568, 21.121], [2.011, 9.557, 21.101], [6.017, 9.549, 21.089]]}}], "notes_on_the_results": {"notes": ["along (001) this ordered alloy is a stack of pure planes, and the search tried only three of each face's four endings, so which parent compound's layer meets the contact, and a surplus of up to a plane, may come from that limit or from only a slight preference"]}, "run_times": ["structure search with the learned potential PET-MAD (177 atoms): 852 s on 16 vCPUs (AMD EPYC).", "r²SCAN relaxation in our DFT code (177 atoms): 497 s on 16 vCPUs (AMD EPYC).", "r²SCAN single point in our DFT code (177 atoms): 381 s on 60 vCPUs (Intel Xeon)."]}